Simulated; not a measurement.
{"material": "amorphous La₅₀Hf₄₀Bi₁₀ oxide", "nominal_atomic_percent": {"Bi": 3.7, "Hf": 14.81, "La": 18.52, "O": 62.96}, "how_its_cells_were_made": "The learned potential PET-MAD-S 1.6 cooled 6 melts of about 99 atoms (starting temperature 4400 to 4500 K) at 97 to 99 K/ps, with its pressure corrected to DFT's, to 45% of their starting temperature, and then to 300 K in a few ps. VASP, in r²SCAN+rVV10 without spin, then relaxed each glass's atoms and volume at 0 K. Springs kept the hot anions from pairing. So fast a quench leaves more disorder than a real glass has, and the composition may really crystallise or unmix.", "cell": "Number 6 of 6. One cell's values scatter about the glass's.", "atoms_in_the_cell": {"Bi": 4, "Hf": 14, "La": 18, "O": 61}, "structure": {"method": "A learned potential's quench, last relaxed in r²SCAN+rVV10 by our DFT code.", "cubic_cell_side_angstrom": 11.444, "positions_angstrom": {"Bi": [[0.32, 3.14, 9.31], [6.13, 1.32, 5.5], [1.95, 6.95, 7.26], [9.43, 3.02, 0.92]], "Hf": [[7.11, 5.5, 0.01], [3.49, 5.14, 9.83], [8.09, 10.66, 2.96], [0.04, 3.82, 4.3], [5.29, 9.03, 5.15], [9.04, 8.34, 0.06], [5.06, 5.34, 4.11], [9.82, 0.4, 9.64], [6.74, 2.64, 9.02], [3.84, 1.93, 10.07], [10.79, 8.85, 8.6], [11.07, 10.2, 3.01], [7.07, 7.59, 2.82], [10.43, 7.0, 2.7]], "La": [[2.62, 0.42, 4.9], [10.7, 0.7, 6.02], [7.03, 11.34, 11.32], [2.47, 7.83, 3.78], [6.16, 6.46, 7.85], [5.42, 2.55, 1.96], [1.15, 1.32, 1.45], [3.25, 3.67, 6.73], [4.67, 7.93, 11.14], [7.52, 9.95, 7.87], [3.71, 10.58, 1.66], [9.6, 5.77, 9.04], [2.44, 4.95, 1.68], [3.96, 9.55, 8.21], [1.22, 8.36, 0.17], [8.03, 4.11, 5.2], [9.28, 7.43, 5.82], [1.65, 11.35, 9.16]], "O": [[2.19, 2.24, 8.77], [0.85, 6.6, 2.07], [0.49, 0.37, 3.88], [0.68, 3.44, 2.49], [3.76, 6.92, 8.61], [4.69, 4.65, 2.22], [5.1, 5.17, 6.15], [0.1, 1.47, 10.63], [2.98, 5.49, 4.15], [5.91, 8.69, 8.97], [1.33, 11.43, 6.76], [6.91, 0.67, 2.29], [5.58, 10.61, 6.42], [4.76, 3.46, 8.8], [7.7, 0.75, 8.94], [10.41, 5.57, 4.29], [4.22, 1.76, 5.96], [7.59, 4.3, 9.57], [6.82, 8.1, 6.22], [3.72, 9.99, 4.03], [3.31, 1.39, 2.67], [8.02, 6.92, 10.36], [3.05, 3.62, 11.14], [8.85, 6.58, 1.42], [1.39, 8.81, 8.21], [8.95, 8.13, 8.04], [9.93, 10.61, 7.81], [8.37, 5.55, 6.94], [5.37, 10.01, 0.33], [6.0, 3.25, 4.2], [9.74, 11.2, 1.9], [6.21, 6.86, 1.17], [7.16, 5.84, 3.92], [8.89, 8.07, 3.63], [8.68, 9.98, 10.28], [10.18, 4.28, 10.89], [5.11, 7.36, 3.82], [10.51, 1.75, 8.24], [4.13, 0.34, 8.91], [11.24, 10.32, 10.05], [2.04, 4.97, 8.39], [2.88, 9.47, 10.43], [2.84, 0.81, 11.38], [10.56, 8.65, 1.42], [3.21, 8.25, 1.66], [8.84, 1.57, 11.02], [6.96, 2.62, 6.97], [2.64, 6.33, 11.15], [9.92, 2.74, 4.73], [3.67, 8.31, 6.15], [7.83, 9.25, 1.42], [7.47, 3.81, 1.06], [9.4, 10.7, 4.52], [6.58, 9.48, 3.65], [1.25, 3.04, 5.61], [1.24, 10.36, 1.78], [5.77, 1.96, 10.79], [5.41, 5.67, 10.36], [11.12, 6.98, 7.5], [0.07, 8.43, 4.0], [10.63, 7.68, 10.26]]}}, "density": {"method": "The volume that VASP's r²SCAN+rVV10 gave after the learned potential's quench.", "known_error": "It was 4% from the measured density (root mean square) in 45 oxide glasses and dense films.", "g_per_cm3": 7.55}, "thermal_conductivity": {"method": "Calculated by the harmonic theory of Allen and Feldman, in r²SCAN+rVV10 without spin, by our plane-wave PAW DFT code. That relaxed the cell's atoms again at its volume, to 0.003 eV/Å, and found its force constants by perturbation theory, at 500 eV and Γ. They were interpolated to 4×4×4 wavevectors, with the long-ranged forces of the Born charges. A mode's diffusivity sums its couplings to the others by the heat flux, and we gave that sum's delta function a Gaussian's standard deviation of 0.91 meV, which is four spacings of the lower half of the modes. The modes have Bose–Einstein statistics, and the structure is frozen at every temperature. Anharmonicity, the long free paths of sound waves, any electrons' heat and a film's interfaces are left out.", "known_error": "It usually reads low, and it failed its check on films. For about 55 bulk oxide glasses at room temperature, it gave a median 0.8 of the measured value, and 0.65 to 1.1 for eight in ten. About a quarter of those were measured as diffusivities, which we multiplied by our own heat capacities. For 19 oxide and nitride films the median was 0.8 too, but that range was 0.5 to 1.6, and it predicted the changes between one laboratory's films no better than assuming none. In–Zn and In–Ga–Zn oxides read 0.45 to 0.75, and no oxide of Hf or Zr could be checked. Other temperatures are nearly unchecked, and the cold values can be much lower still, as Si₃N₄'s was at 100 K.", "cautions": ["Some of these results are doubtful; see the notes after them."], "at_300_k_w_per_m_k": 0.71, "along_x_y_and_z_at_300_k_w_per_m_k": [0.751, 0.702, 0.677], "by_temperature_w_per_m_k": {"100 K": 0.396, "150 K": 0.52, "200 K": 0.608, "250 K": 0.668, "300 K": 0.71, "400 K": 0.759, "500 K": 0.786, "600 K": 0.802}, "notes_on_the_results": {"cautions": ["In this cell, some interpolated modes away from Γ are imaginary, and are left out."]}}, "dielectric_response": {"method": "Perturbation theory in r²SCAN+rVV10 by our DFT code, on a shifted 2×2×2 mesh, with the ions' part from the harmonic modes at Γ. One soft mode can dominate that part in a cell.", "known_error": "These weren't themselves checked against measurements. In 356 oxide cells both constants were a median 2% above those of a method in VASP, whose static constant erred by about 25% against measured oxides. That one was 1.6 to 1.8 times too high for five of nine films with much La or Zr, and only 0.4 to 0.6 of the four highest measured constants, those of Nb₂O₅, SrTa₂O₆, LaLuO₃ and a bismuth borate.", "electronic_dielectric_constant": 4.36, "static_dielectric_constant": 25.2, "mean_born_charges_e": {"Bi": 3.53, "Hf": 4.79, "La": 4.18, "O": -2.56}}, "run_times": ["r²SCAN+rVV10 relaxation, perturbation theory with a field and Allen–Feldman sums in our DFT code (97 atoms): 911 s on 16 vCPUs (AMD EPYC)."]}